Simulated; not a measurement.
{"formula": "Ti3Pt4", "space_group": "R-3", "property": "orbital make-up of the electronic states", "method": {"name": "r²SCAN, with Löwdin's projections of the states", "program": "our DFT code", "known_error": "In our tests on 61 crystals, our DFT code and VASP agreed within 0.05 eV on a centre and 1 point on a share nine times in ten, but another choice of orbitals often changes a share by 10 to 60% of itself, and typically moves a centre by 0.1 eV, or by 0.3 for an early metal's d and 0.7 for a metal's p."}, "notes": ["Our DFT code projects the states on free atoms' orbitals, made orthogonal by Löwdin's method, and our own script averages over energy, so counts and shares are approximate.", "A shell's centre is the mean energy of the middle 80% of its filled states, over all its element's atoms, and its marks are the means around their 10% and 90% points. Its count includes its share of the bonds, so a formally empty shell has one too.", "Energies are from the Fermi level, and states are counted down to −12 eV, or −17 for Ti 3d. A shell may have gaps between its marks, so its centre is a mean and needn't be a level. Weight in a distant band can pull a mark far out, and the centre too.", "Densities of states are of both spins, and are converged to about 5%, except beside narrow peaks and in dips. Those at the Fermi level are averaged over about 0.1 eV, so beside a steep edge they take in its tail.", "The rest of the states lies in shells that aren't named, such as most elements' outer s, or in no orbital, as between the atoms. Most metals' empty p shells aren't projected on, so their neighbours' counts and shares take in part of that weight.", "These states are calculated without spin–orbit coupling, which would split Pt 5d."], "structure": {"cell": {"a": 11.871, "c": 5.403}, "sites": [["Ti", "18f", 0.0455, 0.2212, 0.2162], ["Pt", "3a", 0, 0, 0], ["Pt", "3b", 0, 0, 0.5], ["Pt", "18f", 0.0528, 0.2647, 0.7014]], "relaxed_in": "r²SCAN", "starting_structure": "a calculated one from the Alexandria database"}, "values": {"filled_shells": {"Ti 3d": {"electrons_per_atom": 2.8, "centre_eV": -2.71, "lower_mark_eV": -5.8, "upper_mark_eV": -0.3}, "Pt 5d": {"electrons_per_atom": 8.9, "centre_eV": -4.08, "lower_mark_eV": -5.8, "upper_mark_eV": -1.9}}, "states_at_the_fermi_level_per_eV_per_atom": 0.66, "mean_states_per_eV_per_atom_in_ranges_from_the_fermi_level": {"−1.5 to 0 eV": 0.59, "−0.3 to 0 eV": 0.64, "0 to 0.3 eV": 0.86, "0 to 1.5 eV": 1.27}, "shares_at_the_fermi_level_percent": {"Ti 3d": 62, "Pt 5d": 18, "the rest": 20}, "states_at_the_fermi_level_per_eV_per_atom_of_its_element": {"Ti 3d": 0.94, "Pt 5d": 0.21}}, "ground_state": {"method": "r²SCAN", "program": "our DFT code", "energy_above_hull_meV_per_atom": 56, "magnetic_order": "none"}, "notes_on_the_results": {"notes": ["Within 1.5 eV of the Fermi level the density of states, per eV and atom and averaged over about 0.1 eV, is highest (1.78) at +1.05 eV. Within 1.5 eV of the Fermi level it is lowest (0.40) at −1.40 eV."]}, "run_times": {"this_property": ["Our DFT code, r²SCAN single point with density of states (14 atoms, 8×8×8 k-mesh, 14×14×14 k-mesh for the density of states): 1.9 min on 16 vCPUs (Intel Xeon)."]}}